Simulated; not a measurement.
{"formula": "V6CoRh5", "space_group": "Immm", "property": "orbital make-up of the electronic states", "method": {"name": "r²SCAN, with Löwdin's projections of the states", "program": "our DFT code", "known_error": "In our tests on 61 crystals, our DFT code and VASP agreed within 0.05 eV on a centre and 1 point on a share nine times in ten, but another choice of orbitals often changes a share by 10 to 60% of itself, and typically moves a centre by 0.1 eV, or by 0.3 for an early metal's d and 0.7 for a metal's p."}, "notes": ["Our DFT code projects the states on free atoms' orbitals, made orthogonal by Löwdin's method, and our own script averages over energy, so counts and shares are approximate.", "A shell's centre is the mean energy of the middle 80% of its filled states, over all its element's atoms, and its marks are the means around their 10% and 90% points. Its count includes its share of the bonds, so a formally empty shell has one too.", "Energies are from the Fermi level, and states are counted down to −12 eV, or −17 for V 3d. A shell may have gaps between its marks, so its centre is a mean and needn't be a level. Weight in a distant band can pull a mark far out, and the centre too.", "Densities of states are of both spins, and are converged to about 5%, except beside narrow peaks and in dips. Those at the Fermi level are averaged over about 0.1 eV, so beside a steep edge they take in its tail.", "The rest of the states lies in shells that aren't named, such as most elements' outer s, or in no orbital, as between the atoms. Most metals' empty p shells aren't projected on, so their neighbours' counts and shares take in part of that weight.", "The remaining notes are on the crystal's structure and ground state.", "r²SCAN puts the magnetic metals Cr, Fe and Co too low in energy beside many of their compounds, so one that has been made can seem unstable, most of all where that element is among its competing phases.", "r²SCAN can give a metal moments that are too large, or that the real one lacks, and can choose the wrong order."], "caution": "The crystal's structure or ground state is in some doubt; see the notes after the results.", "values": {"filled_shells": {"V 3d": {"electrons_per_atom": 3.8, "centre_eV": -1.98, "lower_mark_eV": -4.6, "upper_mark_eV": -0.3}, "Co 3d": {"electrons_per_atom": 7.8, "centre_eV": -2.13, "lower_mark_eV": -4.0, "upper_mark_eV": -0.7}, "Rh 4d": {"electrons_per_atom": 8.3, "centre_eV": -3.29, "lower_mark_eV": -4.9, "upper_mark_eV": -1.2}}, "states_at_the_fermi_level_per_eV_per_atom": 0.94, "mean_states_per_eV_per_atom_in_ranges_from_the_fermi_level": {"−1.5 to 0 eV": 1.13, "−0.3 to 0 eV": 1.0, "0 to 0.3 eV": 0.83, "0 to 1.5 eV": 1.14}, "shares_at_the_fermi_level_percent": {"V 3d": 66, "Rh 4d": 18, "Co 3d": 5, "the rest": 11}, "states_at_the_fermi_level_per_eV_per_atom_of_its_element": {"V 3d": 1.25, "Co 3d": 0.56, "Rh 4d": 0.41}}, "structure": {"cell": {"a": 3.845, "b": 7.173, "c": 11.522}, "sites": [["V", "4g", 0, 0.2422, 0], ["V", "8l", 0, 0.2537, 0.3359], ["Co", "2b", 0, 0.5, 0.5], ["Rh", "2c", 0.5, 0.5, 0], ["Rh", "4i", 0, 0, 0.1643], ["Rh", "4j", 0.5, 0, 0.3323]], "relaxed_in": "r²SCAN", "starting_structure": "a calculated one from the Alexandria database"}, "ground_state": {"method": "r²SCAN", "program": "our DFT code", "energy_above_hull_meV_per_atom": 54, "magnetic_order": "ferrimagnetic", "kind_of_order_is_decided_in_this_method": false}, "notes_on_the_results": {"notes": ["Within 1.5 eV of the Fermi level the density of states, per eV and atom and averaged over about 0.1 eV, is highest (1.64) at the upper end of that range. Within 1.5 eV of the Fermi level it is lowest (0.79) at +0.45 eV.", "The remaining notes are on the crystal's structure and ground state.", "The magnetic order is undecided, since the lowest states are too close to rank with confidence."]}, "run_times": {"this_property": ["Our DFT code, r²SCAN single point with density of states (12 atoms, 11×11×11 k-mesh, 19×19×19 k-mesh for the density of states, spin-polarised): 10 min on 16 vCPUs (AMD EPYC)."]}}